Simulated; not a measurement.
{"formula": "NpOCl4", "space_group": "I4/m", "property": "refractive index and optical absorption", "method": {"name": "r²SCAN+rVV10 by independent particles, moved to HSE06's gap, without excitons, local fields, phonons or spin–orbit coupling", "program": "dft", "known_error": "We have no test on magnets, and in our tests on 54 other crystals with direct gaps over 1.2 eV, it missed the refractive index measured below the gap by 3% on average."}, "notes": ["Spin–orbit coupling, which is left out, splits a partly filled f shell, and may change the gap and this spectrum markedly.", "The onsets share the error of HSE06's gap. We have no test on such magnets, and in our tests on four magnetic dioxides of actinides HSE06 missed the measured gap by 0.3 eV on average.", "The remaining notes are on the crystal's structure and ground state.", "A partly filled 5f shell has several states in r²SCAN, and a calculation can end in one that is up to 0.1 eV per atom above the lowest, with another gap and another ranking of the magnetic orders.", "The ground state's moments on neptunium are the spins alone, without the orbital moments that spin–orbit coupling brings. The real moments on neptunium, and their order, may be quite different, or they may vanish.", "r²SCAN puts the filled 5f levels of neptunium too high and the empty ones too low, so the real gap may be much wider than r²SCAN's, as it was by 1.5 to 2 eV in our tests of three dioxides.", "With spin–orbit coupling a gap in r²SCAN+rVV10 is usually too narrow, so it needn't be nearer the real one than the gap without.", "r²SCAN+rVV10 can choose the wrong magnetic order, or give one to a crystal that really has none."], "caution": "The crystal's structure or ground state is in some doubt; see the notes after the results.", "structure": {"cell": {"a": 8.758, "c": 4.047}, "sites": [["Np", "2a", 0, 0, 0], ["O", "2b", 0, 0, 0.5], ["Cl", "8h", 0.0727, 0.2708, 0]], "relaxed_in": "r²SCAN+rVV10", "starting_structure": "a calculated one, made by putting other elements into a structure from the Materials Project or the Crystallography Open Database and relaxing it with the learned potential PET-OMat"}, "values": {"refractive_index_at_long_wavelengths": 2.16, "electronic_permittivity": 4.69, "refractive_index_at_589_nm": 2.38, "refractive_index_at_589_nm_by_polarisation": {"across c": 2.46, "along c": 2.19}, "birefringence_at_long_wavelengths": 0.19, "birefringence_at_589_nm": 0.273, "abbe_number": null, "onset_of_direct_absorption_at_1_per_μm_eV": 2.79, "onset_above_band_gap_eV": 0.19, "onset_of_direct_absorption_at_10_per_μm_eV": 2.96, "direct_absorption_at_589_nm_per_μm": 0, "efficiency_of_an_ideal_solar_cell_0.5_μm_thick_by_direct_absorption_percent": 7.1}, "ground_state": {"method": "r²SCAN+rVV10", "program": "dft", "energy_above_hull_meV_per_atom": 25, "magnetic_order": "antiferromagnetic"}, "notes_on_the_results": {"notes": ["Every transition is moved up by 0.95 eV, which makes the least direct gap 2.63 eV, as in HSE06. The band gap in HSE06 is 2.59 eV, and without phonons nothing is absorbed between the two.", "The transition across r²SCAN+rVV10's least direct gap is forbidden or nearly so: its Kane energy 2|p|²/m is under 0.01 eV. The first transition at that point whose mean Kane energy is 1 eV or more lies 2.76 eV higher.", "The polarisations' onsets lie close together: their spread, from where one reaches 1 per μm to where all do, is 0.04 eV.", "Up to 10 eV, the mean ε₂, smoothed by 0.1 eV, has peaks of 6.5 at 3.3 eV, 5.5 at 5.4 eV, 4.2 at 6.3 eV and 2.7 at 8.1 eV.", "The mean index rises by 0.2678 from 656 to 486 nm, for an Abbe number of 5.1, which doesn't count, since the crystal absorbs at or near those wavelengths.", "Sunlight (AM1.5G) offers 5.1 mA/cm² above the band gap of 2.59 eV, of which a film 500 nm thick on a mirror, with no reflection at its front, absorbs 3.4. With only the radiative loss of a perfect absorber with that gap, a film's efficiency would be 7.1%.", "In a magnet one shift for all transitions is crude, and those within an ion's own shell, which colour many such crystals, are missing. Local fields would lower the index and the absorption most for light polarised perpendicular to its chains. With Np, spin–orbit coupling could lower the edge by anything from almost nothing to about 1.2 eV, and no value from this spectrum is corrected for that. If p, d or f levels of Np form a band edge, spin–orbit coupling mixes them, which can brighten a weak or forbidden transition, though not one that parity forbids. r²SCAN+rVV10 misplaces the f levels of Np, so the transitions from or to them are unreliable.", "The remaining notes are on the crystal's structure and ground state.", "The crystal's relaxation moved far from the starting structure."]}, "run_times": {"this_property": ["HSE06 single point with band energies, 2 runs (12 atoms, 36 k-points, bands at 10 k-points, spin-polarised): 6.0 to 8.0 min each on 16 vCPUs.", "PBEsol+U single point, 2 runs (12 atoms, 12 k-points, spin-polarised): 13 to 17 s each on 4 vCPUs.", "PBEsol+U search for the lowest filling of the orbitals (12 atoms, 12 k-points, spin-polarised, light settings): 13 s on 4 vCPUs (Intel Xeon).", "r²SCAN+rVV10 single point with independent-particle optics, 2 runs (12 atoms, 180 k-points, spin-polarised): 58 s (1 k-point for the optics, 46 empty bands) and 9.7 min (81 empty bands, k·p interpolation between the k-points) on 16 vCPUs.", "Together these used 6.6 vCPU-hours."]}}